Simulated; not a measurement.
{"formula": "Ta2CoAs", "space_group": "Amm2", "property": "plasma frequency and Fermi velocity", "method": {"name": "r²SCAN", "program": "The DFT code and BoltzTraP2 26.3.1", "known_error": "In our tests on 28 metals, its plasma frequencies missed the measured ones by 13% in the median and were mostly too high, most of all in the magnets Fe and FeSn, at 1.7 and 2.6 times the measured."}, "notes": ["BoltzTraP2 interpolated the bands from 306 irreducible k-points. The sums over the Fermi surface are at 300 K, without spin–orbit coupling. The plasma frequency is Drude's, unscreened. All electrons are taken to have one mean free path λ, which isn't calculated. Correlations that make electrons heavier are left out.", "These are the figures of the magnetic order that is given, and can change much with that order.", "The remaining notes are on the crystal's structure and ground state.", "r²SCAN puts the magnetic metals Cr, Fe and Co too low in energy beside many of their compounds, so one that has been made can seem unstable, most of all where that element is among its competing phases.", "r²SCAN can give a metal moments that are too large, or that the real one lacks, and can choose the wrong order."], "structure": {"cell": {"a": 3.681, "b": 3.288, "c": 10.042}, "sites": [["Ta", "2a", 0, 0, 0], ["Ta", "2b", 0.5, 0, 0.3282], ["Co", "2a", 0, 0, 0.737], ["As", "2b", 0.5, 0, 0.5971]], "relaxed_in": "r²SCAN", "starting_structure": "a calculated one from the Alexandria database"}, "values": {"plasma_frequency_eV": 2.82, "rms_fermi_velocity_1e5_m_per_s": 2.98, "resistivity_times_mean_free_path_1e-16_ohm_m2": 19.7, "lowest_plasma_frequency_eV": 2.35, "highest_plasma_frequency_eV": 3.47, "resistivity_times_mean_free_path_along_best_axis_1e-16_ohm_m2": 13.3, "resistivity_times_mean_free_path_along_worst_axis_1e-16_ohm_m2": 28.9}, "ground_state": {"method": "r²SCAN", "program": "dft", "energy_above_hull_meV_per_atom": 112, "magnetic_order": "antiferromagnetic"}, "notes_on_the_results": {"notes": ["The plasma frequency is 3.47 eV along a, 2.50 along b and 2.35 along c, with a root mean square of 2.82. On their own k-mesh, these sums have 0.52 states per eV and atom at the Fermi level.", "The resistivity times λ is 13.3 × 10⁻¹⁶ Ω m² along a, 23.9 along b and 28.9 along c, with a harmonic mean of 19.7."]}, "run_times": {"this_property": ["r²SCAN single point with band energies, 3 runs (8 atoms, 1,800 k-points, spin-polarised): from 57 s (bands at 320 k-points) to 83 s (bands at 120 k-points) on 16 vCPUs, summing to 3.6 min.", "BoltzTraP2, band interpolation and Boltzmann transport, 2 runs (8 atoms, 14 bands): 4 s (120 irreducible k-points) and 5 s (306 irreducible k-points) on 4 vCPUs (AMD EPYC).", "Together these used 58 vCPU-minutes."]}}